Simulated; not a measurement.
{"formula": "V3O5", "space_group": "C2/c", "property": "surface energy and work function", "of": {"face": "(1 0 -1)", "terminations": ["O, with V at 0.30 Å beneath it as cut", "O, with O at 0.75 Å and V at 1.05 Å beneath it as cut"]}, "method": {"name": "r²SCAN on a slab", "program": "dft", "known_error": "In our r²SCAN tests on four faces of Fe and Ni, work functions were 0.25 to 1.0 eV too low, and Fe's mean surface energy matched measurement; other magnets' are untested."}, "notes": ["The slab was started in the crystal's magnetic order, and no other was tried at the face.", "The surface stress is rough: in our test on one face of a metal, it went from 0.8 to 1.9 N/m with the mesh and the thickness.", "The moments are sizes, for each element's outermost atoms, however deep those lie. Each is within a sphere whose radius is about 0.4 of its atom's shortest bond, so a change in that bond at the face changes the value by that alone.", "The cut breaks 16.4 V–O (1.96 to 2.08 Å) bonds per nm², for the two new faces together.", "The slab's two sides differ, so its energy and stress are their means, and any pair of numbers is in the order of the terminations.", "The slab's atoms weren't shaken in DFT, so any distortion that orders the orbitals at the face may have been missed. In our tests with a U on six faces whose ions have a choice of orbitals, shaking lowered two surface energies, by 12 and 23%.", "The slab is bare and stoichiometric. A learned potential (PET-OMat) chose its cut and starting positions, from which r²SCAN relaxed it, with its middle held. A reconstruction may have been missed, and no other thickness was tried.", "The remaining notes are on the crystal's structure and ground state.", "Without a U, r²SCAN can turn an insulating oxide or halide with moments into a metal.", "r²SCAN can give a metal moments that are too large, or that the real one lacks, and can choose the wrong order."], "caution": "Some of these results are doubtful; see the notes after them.", "values": {"mean_surface_energy_J_per_m2": 1.28, "work_function_eV": [4.13, 5.27], "mean_tensile_surface_stress_averaged_over_directions_N_per_m": -0.6, "outer_atoms_move_out_from_slab_middle_A": [{"O": -0.03}, {"O": -0.18}], "moment_within_spheres_of_topmost_atoms_μB": [{"V": 1.53}, {"V": 1.32}], "their_moment_within_spheres_in_the_crystal_μB": [{"V": 1.23}, {"V": 1.23}]}, "structure": {"cell": {"a": 10.032, "b": 4.971, "c": 7.003, "beta": 112.23}, "sites": [["V", "4a", 0, 0, 0], ["V", "8f", 0.1296, 0.4954, 0.2205], ["O", "4e", 0, 0.8054, 0.25], ["O", "8f", 0.0809, 0.3413, 0.4443], ["O", "8f", 0.1935, 0.1491, 0.1627]], "relaxed_in": "r²SCAN", "starting_structure": "a calculated one from the Materials Project", "slab": {"atoms": 64, "thickness_A": 13.2, "surface_cell": {"a": 4.97, "b": 9.83, "gamma": 90.0}}}, "ground_state": {"method": "r²SCAN", "program": "dft", "energy_above_hull_meV_per_atom": 0, "magnetic_order": "ferromagnetic"}, "notes_on_the_results": {"notes": ["Relaxed in the learned potential, the crystal itself gains a little by distorting, which may have lowered this surface energy by up to 0.09 J/m².", "In r²SCAN+U (U = 1 eV on V) the crystal has a gap of 0.51 eV. Here it's relaxed and cut without the U, since our slabs can't be started from the orbitals that it fills with one. The slab's d or f electrons may still have settled in other orbitals than the crystal's, which isn't checked directly.", "Another cut of this face gives 1.29 J/m²."]}, "run_times": {"this_property": ["The learned potential PET-OMat, first guess at the structure, which DFT may not use (16 atoms): 13 s on 4 vCPUs (Intel Xeon).", "The learned potential PET-OMat, screening and relaxations of candidate slabs, 5 runs: from 7 s (at most 96 atoms) to 4.9 min (at most 96 atoms, 14 faces) on 16 vCPUs (Intel Xeon), summing to 11 min.", "r²SCAN relaxation in a fixed cell, 3 runs (spin-polarised, cell with vacuum): from 19 min (32 atoms, 56 k-points, 12 steps) to 66 min (64 atoms, 32 k-points, 8 steps) on 16 vCPUs (Intel Xeon), summing to 2.4 h.", "r²SCAN relaxation in a fixed cell (128 atoms, 16 k-points, spin-polarised, cell with vacuum, 16 steps): 2.2 h on 32 vCPUs (AMD EPYC).", "r²SCAN single point, 6 runs (spin-polarised): from 1.8 min (16 atoms, 1,100 k-points) to 20 min (64 atoms, 66 k-points, cell with vacuum) on 16 vCPUs, summing to 54 min.", "r²SCAN single point (128 atoms, 30 k-points, spin-polarised, cell with vacuum): 27 min on 32 vCPUs (Intel Xeon).", "Together these used 139 vCPU-hours.", "These runs were for 4 cuts of its faces together."]}}